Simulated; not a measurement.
{"formula": "Mg5Rh6Ge", "space_group": "Immm", "property": "electric field gradients and quadrupole couplings", "method": {"name": "r²SCAN", "program": "dft", "known_error": "In our tests on 74 crystals, 83 quadrupole couplings of various elements lay typically 10% from the measured ones, and within 25% four times in five, though small ones can be far off."}, "notes": ["The gradients are for atoms at rest. Vzz is the tensor's principal value of largest size. A coupling is the size of eQVzz/h, for the isotope's tabulated quadrupole moment Q (Stone, IAEA, INDC(NDS)-0833, 2021). A site's number counts its element's sites in the structure's order."], "caution": "Some of these results are doubtful; see the notes after them.", "structure": {"cell": {"a": 4.336, "b": 6.152, "c": 12.989}, "sites": [["Mg", "2a", 0, 0, 0], ["Mg", "4i", 0, 0, 0.3261], ["Mg", "4j", 0.5, 0, 0.1649], ["Rh", "4h", 0, 0.2333, 0.5], ["Rh", "8l", 0, 0.2586, 0.1608], ["Ge", "2d", 0.5, 0, 0.5]], "relaxed_in": "r²SCAN", "starting_structure": "a calculated one from the Alexandria database"}, "values": {"sites": {"Mg1": {"Vzz_1e21_V_per_m2": 0.59, "asymmetry": 0.8, "Vzz_axis": "along b", "isotope": "25Mg", "quadrupole_coupling_size_MHz": 2.86, "highest_NQR_line_MHz": 0.782}, "Mg2": {"Vzz_1e21_V_per_m2": 0.24, "asymmetry": 0.53, "Vzz_axis": "along c", "isotope": "25Mg", "quadrupole_coupling_size_MHz": 1.16, "highest_NQR_line_MHz": 0.332}, "Mg3": {"Vzz_1e21_V_per_m2": -0.09, "asymmetry": 0.23, "Vzz_axis": "along a", "isotope": "25Mg", "quadrupole_coupling_size_MHz": 0.43, "highest_NQR_line_MHz": 0.128}, "Rh1": {"Vzz_1e21_V_per_m2": -1.24, "asymmetry": 0.32}, "Rh2": {"Vzz_1e21_V_per_m2": 1.01, "asymmetry": 0.97}, "Ge": {"Vzz_1e21_V_per_m2": 1.46, "asymmetry": 0.95, "isotope": "73Ge", "quadrupole_coupling_size_MHz": 6.9, "highest_NQR_line_MHz": 1.06}}}, "ground_state": {"method": "r²SCAN", "program": "dft", "energy_above_hull_meV_per_atom": 0, "magnetic_order": "none"}, "notes_on_the_results": {"notes": ["At Mg2, a coarser mesh of k-points changes the gradient by 8%.", "At Mg3, a coarser mesh of k-points changes the gradient by 16%.", "At Rh1, Rh2 and Ge, a coarser mesh of k-points may change the gradient by up to a quarter, or by 0.04 × 10²¹ V/m² where it is small.", "Where the asymmetry is near 1, Vzz's sign and axis say little."]}, "run_times": {"this_property": ["r²SCAN single point with electric field gradients, 2 runs (12 atoms): 10 s (540 k-points) and 15 s (1,125 k-points) on 16 vCPUs (AMD EPYC)."]}}